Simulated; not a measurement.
{"formula": "Pb2(C2O4)Br2", "space_group": "C2/m", "property": "effective masses", "method": {"name": "r²SCAN+rVV10 without spin–orbit coupling or phonons, as the bare bands' conductivity masses, averaged over each edge's carriers at 300 K", "program": "The DFT code and BoltzTraP2 26.3.1"}, "notes": ["A carrier's mass is the harmonic mean over directions.", "The distance to the next band is the least at one k-point, among the states within 0.1 eV of the edge.", "Spin–orbit coupling on its heavy atoms can change the masses markedly.", "Values are capped at 50 mₑ. A heavier mass is only rough, and the interpolation's noise can make it far too light.", "Coordinates of k are in the reciprocal axes of the conventional cell.", "The remaining notes are on the crystal's structure and ground state.", "The gap in r²SCAN+rVV10 is typically 20 to 30% too narrow, by our tests.", "With spin–orbit coupling a gap in r²SCAN+rVV10 is usually too narrow, so it needn't be nearer the real one than the gap without."], "caution": "Some of these results are doubtful; see the notes after them.", "structure": {"cell": {"a": 5.981, "b": 5.95, "c": 9.775, "beta": 95.96}, "sites": [["Pb", "4i", 0.273, 0, 0.7361], ["C", "4g", 0, 0.1305, 0], ["O", "8j", 0.0592, 0.2278, 0.8956], ["Br", "4i", 0.2308, 0, 0.3828]], "relaxed_in": "r²SCAN+rVV10", "starting_structure": "a calculated one from the Alexandria database"}, "values": {"electron_mass_mₑ": 3.1, "electron_masses_by_direction_mₑ": {"along b": 1.5, "along a": 3.4, "normal to the ab plane": "over 50"}, "electron_density_of_states_mass_mₑ": 5.8, "effective_density_of_conduction_states_at_300_K_per_cm3": 3.5e+20, "conduction_bottom_at": "near k = (0.19, 0, −0.44)", "distance_to_the_next_conduction_band_eV": 1.01, "hole_mass_mₑ": 1.1, "hole_masses_by_direction_mₑ": {"along b": 0.65, "at 3° from a": 1.1, "at 3° from the normal to the ab plane": 4.3}, "hole_density_of_states_mass_mₑ": 3.2, "effective_density_of_valence_states_at_300_K_per_cm3": 1.4e+20, "valence_top_at": "near k = (0.42, 0.38, −0.47)", "distance_to_the_next_valence_band_eV": 0.09}, "ground_state": {"method": "r²SCAN+rVV10", "program": "dft", "energy_above_hull_meV_per_atom": 45, "magnetic_order": "none"}, "notes_on_the_results": {"notes": ["Electrons, whose edge lies at a point near k = (0.19, 0, −0.44): 1.52 mₑ along b, 3.41 along a and 71 normal to the ab plane, with a harmonic mean of 3.10. Their density-of-states mass, with all bands and valleys, is 5.81 mₑ. At the edge's own wavevector, the next band lies 1.37 eV higher. Among the states within 0.1 eV of the edge, that vertical distance falls to about 1.01 eV."], "on_the_method": {"known_error": "We have no test on bands as narrow as its electrons', whose masses depend strongly on the functional, and whose real carriers often hop as small polarons."}}, "run_times": {"this_property": ["r²SCAN+rVV10 single point with band energies, 5 runs (10 atoms, 64 k-points): from 4 s (bands at 248 k-points) to 9 s (bands at 320 k-points) on 16 vCPUs, summing to 32 s.", "r²SCAN+rVV10 single point with band energies (10 atoms, 64 k-points, bands at 2 k-points): 11 s on 4 vCPUs (Intel Xeon).", "BoltzTraP2, band interpolation and Boltzmann transport (10 atoms, 4 bands, 586 irreducible k-points): 12 s on 4 vCPUs (AMD EPYC).", "Together these used 10 vCPU-minutes."]}}